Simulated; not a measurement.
{"series": "Dopants on 3.7% of the Sr sites of cubic SrTiO₃ (6.2×10²⁰ cm⁻³)", "what_changes": "the dopant", "about": "These values are gathered from the members' own records, and the series may have further members that aren't given here. A pair of members is compared in the methods that have both. The methods disagree on it if two put it in opposite orders, each by more than any stated margin, and it's otherwise too close to tell if one is within that margin. Signs are counted likewise. A percentage is null where the mean size is within the margin. Agreement between methods doesn't show that they're right.", "quantities": [{"quantity": "free electrons for each dopant, with holes negative", "methods_and_checks": ["Plane-wave PAW calculations in VASP 6.6.1 (our patched build) of ordered supercells with the undoped lattice, on r²SCAN's structures (with rVV10 in a layered host), with no spin–orbit coupling. Our own script unfolds their bands onto the host's."], "members": [{"member": "Y", "note": "Some starts went lower by distorting the host throughout the cell, and those forms weren't taken.", "r²SCAN": 1.0, "TASK": 1.0, "LAK": 1.0}, {"member": "La", "note": "Some starts went lower by distorting the host throughout the cell, and those forms weren't taken.", "r²SCAN": 1.0, "TASK": 1.0, "LAK": 1.0}], "agreement": {"margin": 0.15, "all methods": {"on_each_member's_sign": {"agree": 2, "disagree": 0}, "on_each_pair's_order": {"agree": 0, "disagree": 0, "too_close_to_tell": 1}}, "TASK against r²SCAN": {"on_each_member's_sign": {"agree": 2, "disagree": 0}, "on_each_pair's_order": {"agree": 0, "disagree": 0, "too_close_to_tell": 1}, "mean_difference": 0.0, "mean_absolute_difference_as_percent_of_the_mean_size": 0.0, "mean_absolute_difference_in_changes_between_members_as_percent_of_their_mean_size": null}, "LAK against r²SCAN": {"on_each_member's_sign": {"agree": 2, "disagree": 0}, "on_each_pair's_order": {"agree": 0, "disagree": 0, "too_close_to_tell": 1}, "mean_difference": 0.0, "mean_absolute_difference_as_percent_of_the_mean_size": 0.0, "mean_absolute_difference_in_changes_between_members_as_percent_of_their_mean_size": null}}}, {"quantity": "the change in the gap between the host's band edges, at the undoped lattice, in eV", "methods_and_checks": ["Plane-wave PAW calculations in VASP 6.6.1 (our patched build) of ordered supercells with the undoped lattice, on r²SCAN's structures (with rVV10 in a layered host), with no spin–orbit coupling. Our own script unfolds their bands onto the host's. None of these functionals has the carriers' dynamical screening, which narrows a real doped crystal's gap, and only the hybrid has part of their exchange. The gap's narrowing by carriers missed our check: for Si in β-Ga₂O₃ and Zn in GaAs, HSE06 gave only about 12% of that inferred from measurements, and the meta-GGAs about 5%. For 11 isovalent dopants in tetrahedral hosts and In₂O₃, HSE06's change of gap, with the lattice free, always had the measured sign, and a median error of 0.02 eV, or 18% (15 to 34% in the meta-GGAs). It missed our check on the differences between one host's dopants. The array's shape matters. For 147 dopants in two shapes of cell, scaled to one concentration, r²SCAN's change of gap differed by a median of 0.012 eV (28% of it), and for one in ten by over 0.04 eV, or more than its own size. The edges are the host's own, at R and at Γ, and each is the mean of any states that the dopant splits, at one k-point of the cell. Its own states, a split-off one or another valley may lie further into the gap."], "members": [{"member": "Y", "note": "Some starts went lower by distorting the host throughout the cell, and those forms weren't taken.", "r²SCAN": 0.063, "TASK": 0.071, "LAK": 0.063}, {"member": "La", "note": "Some starts went lower by distorting the host throughout the cell, and those forms weren't taken.", "r²SCAN": 0.071, "TASK": 0.079, "LAK": 0.072}], "agreement": {"margin": 0.01, "all methods": {"on_each_member's_sign": {"agree": 2, "disagree": 0}, "on_each_pair's_order": {"agree": 0, "disagree": 0, "too_close_to_tell": 1}}, "TASK against r²SCAN": {"on_each_member's_sign": {"agree": 2, "disagree": 0}, "on_each_pair's_order": {"agree": 0, "disagree": 0, "too_close_to_tell": 1}, "mean_difference": 0.008, "mean_absolute_difference_as_percent_of_the_mean_size": 11.9, "mean_absolute_difference_in_changes_between_members_as_percent_of_their_mean_size": null}, "LAK against r²SCAN": {"on_each_member's_sign": {"agree": 2, "disagree": 0}, "on_each_pair's_order": {"agree": 0, "disagree": 0, "too_close_to_tell": 1}, "mean_difference": 0.0005, "mean_absolute_difference_as_percent_of_the_mean_size": 0.7, "mean_absolute_difference_in_changes_between_members_as_percent_of_their_mean_size": null}}}, {"quantity": "the change in the gap once the lattice is free, in eV", "methods_and_checks": ["Plane-wave PAW calculations in VASP 6.6.1 (our patched build) of ordered supercells with the undoped lattice, on r²SCAN's structures (with rVV10 in a layered host), with no spin–orbit coupling. Our own script unfolds their bands onto the host's. None of these functionals has the carriers' dynamical screening, which narrows a real doped crystal's gap, and only the hybrid has part of their exchange. The gap's narrowing by carriers missed our check: for Si in β-Ga₂O₃ and Zn in GaAs, HSE06 gave only about 12% of that inferred from measurements, and the meta-GGAs about 5%. For 11 isovalent dopants in tetrahedral hosts and In₂O₃, HSE06's change of gap, with the lattice free, always had the measured sign, and a median error of 0.02 eV, or 18% (15 to 34% in the meta-GGAs). It missed our check on the differences between one host's dopants. The array's shape matters. For 147 dopants in two shapes of cell, scaled to one concentration, r²SCAN's change of gap differed by a median of 0.012 eV (28% of it), and for one in ten by over 0.04 eV, or more than its own size. The edges are the host's own, at R and at Γ, and each is the mean of any states that the dopant splits, at one k-point of the cell. Its own states, a split-off one or another valley may lie further into the gap. To that is added the undoped host's change of gap, in r²SCAN, under the strain that would free the doped cell."], "members": [{"member": "Y", "note": "Some starts went lower by distorting the host throughout the cell, and those forms weren't taken.", "r²SCAN": 0.066, "TASK": 0.075, "LAK": 0.067}, {"member": "La", "note": "Some starts went lower by distorting the host throughout the cell, and those forms weren't taken.", "r²SCAN": 0.069, "TASK": 0.077, "LAK": 0.07}], "agreement": {"margin": 0.01, "all methods": {"on_each_member's_sign": {"agree": 2, "disagree": 0}, "on_each_pair's_order": {"agree": 0, "disagree": 0, "too_close_to_tell": 1}}, "TASK against r²SCAN": {"on_each_member's_sign": {"agree": 2, "disagree": 0}, "on_each_pair's_order": {"agree": 0, "disagree": 0, "too_close_to_tell": 1}, "mean_difference": 0.0085, "mean_absolute_difference_as_percent_of_the_mean_size": 12.6, "mean_absolute_difference_in_changes_between_members_as_percent_of_their_mean_size": null}, "LAK against r²SCAN": {"on_each_member's_sign": {"agree": 2, "disagree": 0}, "on_each_pair's_order": {"agree": 0, "disagree": 0, "too_close_to_tell": 1}, "mean_difference": 0.001, "mean_absolute_difference_as_percent_of_the_mean_size": 1.5, "mean_absolute_difference_in_changes_between_members_as_percent_of_their_mean_size": null}}}, {"quantity": "the Fermi level's depth into the conduction band, in eV", "methods_and_checks": ["Plane-wave PAW calculations in VASP 6.6.1 (our patched build) of ordered supercells with the undoped lattice, on r²SCAN's structures (with rVV10 in a layered host), with no spin–orbit coupling. Our own script unfolds their bands onto the host's. The rise of the absorption edge, or of the Fermi level over the valence edge, missed our check: for 10 donors in oxides and GaN, HSE06's was always above the measured one, by a median of 0.24 eV, or 82%, and the meta-GGAs' by 0.23 to 0.29 eV. It had the right order in 39 of the 41 pairs of one lab's samples that differ by over 0.05 eV. Between two shapes of cell, for 120 donors and acceptors in r²SCAN, the dopant's effect on the Fermi level differed by a median of 0.006 eV (2% of its depth), and for one in ten by over 0.04 eV (9%). Its effect on the mass differed by under 4% of the mass for nine in ten."], "members": [{"member": "Y", "note": "Some starts went lower by distorting the host throughout the cell, and those forms weren't taken.", "r²SCAN": 0.112, "TASK": 0.103, "LAK": 0.108}, {"member": "La", "note": "Some starts went lower by distorting the host throughout the cell, and those forms weren't taken.", "r²SCAN": 0.111, "TASK": 0.102, "LAK": 0.107}], "agreement": {"margin": 0.03, "all methods": {"on_each_member's_sign": {"agree": 2, "disagree": 0}, "on_each_pair's_order": {"agree": 0, "disagree": 0, "too_close_to_tell": 1}}, "TASK against r²SCAN": {"on_each_member's_sign": {"agree": 2, "disagree": 0}, "on_each_pair's_order": {"agree": 0, "disagree": 0, "too_close_to_tell": 1}, "mean_difference": -0.009, "mean_absolute_difference_as_percent_of_the_mean_size": 8.1, "mean_absolute_difference_in_changes_between_members_as_percent_of_their_mean_size": null}, "LAK against r²SCAN": {"on_each_member's_sign": {"agree": 2, "disagree": 0}, "on_each_pair's_order": {"agree": 0, "disagree": 0, "too_close_to_tell": 1}, "mean_difference": -0.004, "mean_absolute_difference_as_percent_of_the_mean_size": 3.6, "mean_absolute_difference_in_changes_between_members_as_percent_of_their_mean_size": null}}}, {"quantity": "the electrons' optical mass, in free electron masses", "methods_and_checks": ["Plane-wave PAW calculations in VASP 6.6.1 (our patched build) of ordered supercells with the undoped lattice, on r²SCAN's structures (with rVV10 in a layered host), with no spin–orbit coupling. Our own script unfolds their bands onto the host's. The masses missed our check against measured plasma energies: for 10 pairs of host and dopant, HSE06's median error was 32%, and the meta-GGAs' 19 to 34%. In HSE06, Mo in In₂O₃ got no mass, and counts as a miss. P in Ge was within 1%, Sn in In₂O₃ about 10% too light, C in GaAs 45% too heavy, and Nb in SrTiO₃ 65% too light. Two labs' masses for Al in ZnO themselves differ by a factor of 1.8. Between two shapes of cell, for 120 donors and acceptors in r²SCAN, the dopant's effect on the Fermi level differed by a median of 0.006 eV (2% of its depth), and for one in ten by over 0.04 eV (9%). Its effect on the mass differed by under 4% of the mass for nine in ten."], "members": [{"member": "Y", "note": "Some starts went lower by distorting the host throughout the cell, and those forms weren't taken.", "r²SCAN": 0.724, "TASK": 0.752, "LAK": 0.757}, {"member": "La", "note": "Some starts went lower by distorting the host throughout the cell, and those forms weren't taken.", "r²SCAN": 0.723, "TASK": 0.751, "LAK": 0.756}], "agreement": {"margin": 0.06, "all methods": {"on_each_member's_sign": {"agree": 2, "disagree": 0}, "on_each_pair's_order": {"agree": 0, "disagree": 0, "too_close_to_tell": 1}}, "TASK against r²SCAN": {"on_each_member's_sign": {"agree": 2, "disagree": 0}, "on_each_pair's_order": {"agree": 0, "disagree": 0, "too_close_to_tell": 1}, "mean_difference": 0.028, "mean_absolute_difference_as_percent_of_the_mean_size": 3.9, "mean_absolute_difference_in_changes_between_members_as_percent_of_their_mean_size": null}, "LAK against r²SCAN": {"on_each_member's_sign": {"agree": 2, "disagree": 0}, "on_each_pair's_order": {"agree": 0, "disagree": 0, "too_close_to_tell": 1}, "mean_difference": 0.033, "mean_absolute_difference_as_percent_of_the_mean_size": 4.6, "mean_absolute_difference_in_changes_between_members_as_percent_of_their_mean_size": null}}}, {"quantity": "the electrons' optical mass over that of the undoped host's rigid bands with as many, less one, in %", "methods_and_checks": ["Plane-wave PAW calculations in VASP 6.6.1 (our patched build) of ordered supercells with the undoped lattice, on r²SCAN's structures (with rVV10 in a layered host), with no spin–orbit coupling. Our own script unfolds their bands onto the host's. Between two shapes of cell, for 120 donors and acceptors in r²SCAN, the dopant's effect on the Fermi level differed by a median of 0.006 eV (2% of its depth), and for one in ten by over 0.04 eV (9%). Its effect on the mass differed by under 4% of the mass for nine in ten."], "members": [{"member": "Y", "note": "Some starts went lower by distorting the host throughout the cell, and those forms weren't taken.", "r²SCAN": 2.0, "TASK": 1.0, "LAK": 2.0}, {"member": "La", "note": "Some starts went lower by distorting the host throughout the cell, and those forms weren't taken.", "r²SCAN": 2.0, "TASK": 1.0, "LAK": 1.0}], "agreement": {"margin": 8.0, "all methods": {"on_each_member's_sign": {"agree": 0, "disagree": 0, "too_close_to_tell": 2}, "on_each_pair's_order": {"agree": 0, "disagree": 0, "too_close_to_tell": 1}}, "TASK against r²SCAN": {"on_each_member's_sign": {"agree": 0, "disagree": 0, "too_close_to_tell": 2}, "on_each_pair's_order": {"agree": 0, "disagree": 0, "too_close_to_tell": 1}, "mean_difference": -1.0, "mean_absolute_difference_as_percent_of_the_mean_size": null, "mean_absolute_difference_in_changes_between_members_as_percent_of_their_mean_size": null}, "LAK against r²SCAN": {"on_each_member's_sign": {"agree": 0, "disagree": 0, "too_close_to_tell": 2}, "on_each_pair's_order": {"agree": 0, "disagree": 0, "too_close_to_tell": 1}, "mean_difference": -0.5, "mean_absolute_difference_as_percent_of_the_mean_size": null, "mean_absolute_difference_in_changes_between_members_as_percent_of_their_mean_size": null}}}, {"quantity": "the lattice's mean linear strain over the dopants' density, in Å³", "methods_and_checks": ["r²SCAN in VASP 6.6.1 (our patched build): the stress of an ordered supercell, relaxed at the undoped lattice, over the host's stiffness. Against measured lattices, for 17 dopants in Si, Ge, diamond, GaAs, GaSb and two oxides, the median error in the strain over the dopants' density was 0.25 Å³, or 9%, with every sign right, which passed our check. In those oxides, Nb's in SrTiO₃ was 1% too large, and Sn's in In₂O₃ 37% too small. It has no layered host."], "members": [{"member": "Y", "note": "Some starts went lower by distorting the host throughout the cell, and those forms weren't taken.", "r²SCAN": -0.82}, {"member": "La", "note": "Some starts went lower by distorting the host throughout the cell, and those forms weren't taken.", "r²SCAN": 0.44}]}, {"quantity": "the scattering potential for electrons, in eV Å³", "methods_and_checks": ["Plane-wave PAW calculations in VASP 6.6.1 (our patched build) of ordered supercells with the undoped lattice, on r²SCAN's structures (with rVV10 in a layered host), with no spin–orbit coupling. Our own script unfolds their bands onto the host's. The array folds host states near the conduction edge onto each other, and the dopant's self-consistent potential mixes them. The scattering potential is the root-mean-square matrix element between those that first become nearly level, about 0.04 eV from the edge and 0.54 Å⁻¹ apart, times the cell's volume. Where a second band is nearly level at the same wavevector, the mean includes the element with it too, which may be zero by symmetry. In the Born approximation the rate of scattering between them goes as its square. It isn't a mobility, and says nothing of scattering between other states. It's left out where the dopant mixes them strongly with further levels. It hasn't been checked against measurements."], "members": [{"member": "Y", "note": "Some starts went lower by distorting the host throughout the cell, and those forms weren't taken.", "TASK": 2.0, "LAK": 2.0}, {"member": "La", "note": "Some starts went lower by distorting the host throughout the cell, and those forms weren't taken.", "r²SCAN": 2.0, "TASK": 2.0, "LAK": 3.0}], "agreement": {"margin": 10.0, "all methods": {"on_each_member's_sign": {"agree": 0, "disagree": 0, "too_close_to_tell": 2}, "on_each_pair's_order": {"agree": 0, "disagree": 0, "too_close_to_tell": 1}}, "LAK against TASK": {"on_each_member's_sign": {"agree": 0, "disagree": 0, "too_close_to_tell": 2}, "on_each_pair's_order": {"agree": 0, "disagree": 0, "too_close_to_tell": 1}, "mean_difference": 0.5, "mean_absolute_difference_as_percent_of_the_mean_size": null, "mean_absolute_difference_in_changes_between_members_as_percent_of_their_mean_size": null}}}]}